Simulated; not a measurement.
{"formula": "Sr2MgAs2", "space_group": "Cmc2_1", "property": "band gap under pressure", "method": {"name": "r²SCAN+rVV10, from cells of slightly less and more volume with the shape and atoms relaxed, at 0 K", "program": "dft", "known_error": "In our tests of r²SCAN on nine mostly stiff crystals without moments, the gap's dE/d ln V was on average 1.0 eV from the measured one and its dE/dP 7 meV per GPa, though a soft crystal's error per GPa can be many times that."}, "notes": ["The remaining notes are on the crystal's structure and ground state.", "The gap in r²SCAN+rVV10 is typically 20 to 30% too narrow, by our tests."], "structure": {"cell": {"a": 4.438, "b": 16.758, "c": 7.66}, "sites": [["Sr", "4a", 0, 0.0366, 0], ["Sr", "4a", 0, 0.2037, 0.3339], ["Mg", "4a", 0, 0.405, 0.1493], ["As", "4a", 0, 0.1713, 0.7329], ["As", "4a", 0, 0.44, 0.7966]], "relaxed_in": "r²SCAN+rVV10", "starting_structure": "a calculated one, made by putting other elements into a structure from the Materials Project or the Crystallography Open Database and relaxing it with the learned potential PET-OMat"}, "values": {"gap_slope_with_pressure_meV_per_GPa": -24.3, "gap_slope_with_log_volume_eV": 1.06, "least_direct_gap_slope_with_log_volume_eV": -3.72, "hydrostatic_bulk_modulus_GPa": 43.5}, "ground_state": {"method": "r²SCAN+rVV10", "program": "dft", "energy_above_hull_meV_per_atom": 0, "band_gap_eV": 1.56, "magnetic_order": "none"}, "notes_on_the_results": {"notes": ["With 2% less and more volume (steps of 0.02 in ln V), and the shape and atoms relaxed, the pressure changes by +0.90 and −0.84 GPa, which is a bulk modulus of 43.5 GPa. Each 1% of volume changes a by 0.23%, b by 0.31% and c by 0.45%.", "The r²SCAN+rVV10 gap changes by −22 meV when squeezed and by +20 meV when stretched, so dE/d ln V is 1.06 eV and dE/dP is −24.3 meV per GPa.", "The least direct gap changes by +73 meV when squeezed and by −76 meV when stretched, so its dE/d ln V is −3.72 eV and its dE/dP is 85.6 meV per GPa."]}, "run_times": {"this_property": ["r²SCAN+rVV10 relaxation in a fixed cell, 6 runs (10 atoms, 160 k-points): from 11 s (1 step) to 32 s (4 steps) on 16 vCPUs (AMD EPYC), summing to 2.1 min.", "r²SCAN+rVV10 single point with band energies, 3 runs (10 atoms, 45 k-points, bands at 26 k-points): 23 to 26 s each on 4 vCPUs (AMD EPYC), summing to 73 s.", "Together these used 39 vCPU-minutes."]}}